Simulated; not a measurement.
{"formula": "K4(O2)3", "space_group": "Cc", "property": "band gap", "method": {"name": "HSE06, without phonons or spin–orbit coupling", "program": "dft", "known_error": "We have no test on such magnets, and in our tests on 44 magnetic insulators of 3d metals HSE06 missed the measured gap by 0.7 eV on average."}, "notes": ["The least direct gap is taken within one spin.", "HSE06's band edges were sought on its k-mesh, at points where the ground state's bands lie at or near their edges, and where its own levels pointed to a narrower gap. So a place that symmetry doesn't fix is usually taken from those bands, and is only rough.", "Coordinates of k are in the reciprocal axes of the conventional cell.", "The remaining notes are on the crystal's structure and ground state.", "r²SCAN can give a metal moments that are too large, or that the real one lacks, and can choose the wrong order."], "caution": "The crystal's structure or ground state is in some doubt; see the notes after the results.", "structure": {"cell": {"a": 8.799, "b": 12.136, "c": 7.462, "beta": 122.61}, "sites": [["K", "4a", 0, 0.0006, 0], ["K", "4a", 0.0478, 0.446, 0.8857], ["K", "4a", 0.1421, 0.2497, 0.2805], ["K", "4a", 0.3096, 0.1978, 0.8959], ["O", "4a", 0.1606, 0.3651, 0.6199], ["O", "4a", 0.2602, 0.0309, 0.4153], ["O", "4a", 0.3316, 0.3624, 0.6558], ["O", "4a", 0.3644, 0.3569, 0.1786], ["O", "4a", 0.3656, 0.1024, 0.5834], ["O", "4a", 0.4758, 0.2844, 0.3403]], "relaxed_in": "r²SCAN", "starting_structure": "a calculated one, made by putting other elements into a structure from the Materials Project or the Crystallography Open Database and relaxing it with the learned potential PET-OMat"}, "values": {"band_gap_eV": 0.27, "gap_type": "indirect, but nearly direct", "valence_top_at": "zone-boundary point k = (0, 1, 0)", "conduction_bottom_at": "zone-boundary point k = (0.5, 0.5, 0)", "least_direct_gap_eV": 0.29, "least_direct_gap_at": "near k = (0.33, 1, −0.22)", "sizes_of_the_largest_moments_within_atomic_spheres_μB": {"O": 0.27}}, "ground_state": {"method": "r²SCAN", "program": "dft", "energy_above_hull_meV_per_atom": 0, "band_gap_eV": 0.0, "magnetic_order": "ferromagnetic", "kind_of_order_is_decided_in_this_method": false}, "notes_on_the_results": {"notes": ["Both edges belong to the minority spin.", "The remaining notes are on the crystal's structure and ground state.", "The crystal's relaxation began in space group I-43d with 20 atoms in the primitive cell, and didn't keep that symmetry.", "The magnetic order is undecided, since the lowest states are too close to rank with confidence.", "The crystal's O₂ or O₃ groups have unpaired electrons, which r²SCAN spreads into a band. The superoxides of K, Rb and Cs are really insulators (Kováčik et al., 2012, arXiv:1206.1423), and this crystal may well be one too."]}, "run_times": {"this_property": ["HSE06 single point with band energies, 2 runs (20 atoms, 45 k-points, bands at 9 k-points, spin-polarised): 86 s to 8.0 min each on 16 vCPUs (AMD EPYC)."]}}